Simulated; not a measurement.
{"formula": "La2CoGaC", "space_group": "P4/mmm", "property": "electric field gradients and quadrupole couplings", "method": {"name": "r²SCAN", "program": "dft", "known_error": "In our tests on 74 crystals, none a known magnet or with a U, 83 quadrupole couplings lay typically 10% from the measured ones, but small ones can be far off, and in four salts with nearly degenerate d orbitals Fe's Mössbauer splittings were mostly 1.6 to 3 times too large."}, "notes": ["The gradients are for atoms at rest. Vzz is the tensor's principal value of largest size. A coupling is the size of eQVzz/h, for the isotope's tabulated quadrupole moment Q (Stone, IAEA, INDC(NDS)-0833, 2021).", "The gradients are those of the magnetic state, whose order, uneven filling of the orbitals or slight distortion can give a site a gradient or an asymmetry that the structure's symmetry forbids. Where it makes a site's atoms differ, the largest is given. An NQR line leaves out the hyperfine field of that order, which would split it.", "The remaining notes are on the crystal's structure and ground state.", "r²SCAN puts the magnetic metals Cr, Fe and Co too low in energy beside many of their compounds, so one that has been made can seem unstable, most of all where that element is among its competing phases.", "r²SCAN can give a metal moments that are too large, or that the real one lacks, and can choose the wrong order."], "caution": "Some of these results are doubtful; see the notes after them.", "structure": {"cell": {"a": 5.416, "c": 3.653}, "sites": [["La", "2e", 0, 0.5, 0.5], ["Co", "1a", 0, 0, 0], ["Ga", "1c", 0.5, 0.5, 0], ["C", "1b", 0, 0, 0.5]], "relaxed_in": "r²SCAN", "starting_structure": "a calculated one from the Alexandria database"}, "values": {"sites": {"La": {"Vzz_1e21_V_per_m2": -26.1, "asymmetry": 0.26, "isotope": "139La", "quadrupole_coupling_size_MHz": 130, "highest_NQR_line_MHz": 27.6}, "Co": {"Vzz_1e21_V_per_m2": -12.8, "asymmetry": 0.0, "isotope": "59Co", "quadrupole_coupling_size_MHz": 130, "highest_NQR_line_MHz": 27.8}, "Ga": {"Vzz_1e21_V_per_m2": 2.93, "asymmetry": 0.0, "Vzz_axis": "along c (towards a neighbouring Ga)", "isotope": "69Ga", "quadrupole_coupling_size_MHz": 12.1, "highest_NQR_line_MHz": 6.05}, "C": {"Vzz_1e21_V_per_m2": -2.95, "asymmetry": 0.0}}}, "ground_state": {"method": "r²SCAN", "program": "dft", "energy_above_hull_meV_per_atom": 66, "magnetic_order": "antiferromagnetic"}, "notes_on_the_results": {"notes": ["By Löwdin's projections, Ga's p orbital along the axis of Vzz holds 0.68 electrons, and the two across it 0.78 each on average. These counts move charge from anions to cations, so they compare only between sites with like neighbours, and to about 0.03 electron. In our tests an imbalance of under 0.2 electron followed the gradient poorly.", "At La, Co and C, a coarser mesh of k-points may change the gradient by up to a quarter, or by 0.04 × 10²¹ V/m² where it is small."]}, "run_times": {"this_property": ["r²SCAN single point with electric field gradients, 2 runs (10 atoms, spin-polarised): 21 s (864 k-points) and 25 s (1,944 k-points) on 16 vCPUs (AMD EPYC).", "r²SCAN single point (10 atoms, 8×8×8 k-mesh, spin-polarised): 11 s on 16 vCPUs (AMD EPYC).", "Together these used 15 vCPU-minutes."]}}